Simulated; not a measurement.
{"fragment": "TiI4", "formula": "TiI4", "covered_by": "CH3CH(CH2)CH3*, 5 in the cell, or 3.6 a nm²", "abbreviations": {"CH3CH(CH2)CH3": "isobutyl, C4H9"}, "face": "Al₃Ti(110)", "about": "Part of a network of reactions for the thermal atomic layer deposition of Al3Ti on itself. The slab was cut from the crystal at rev-vdW-DF2's lattice (a = 3.833, c = 8.610 Å), and is 8.1 Å thick, with its lowest 57% of atoms held and Al outermost. In rev-vdW-DF2 it had the lowest surface energy of 23 endings of 9 low-index faces that aren't polar, each in its smallest cell, at chemical potentials midway between those of the film's equilibria with its two neighbouring solids. In rev-vdW-DF2's tests of this slab with Cl, CO and an adatom, a finer k-mesh than the energies' moved an energy of adsorption by up to 0.03 eV (1.9%), a wider cell (where the site was the same) by 0.007 eV (0.5%), and more held layers by 0.07 eV (4.5%), where the percentages are of those energies' mean size.", "method": "Plane-wave PAW DFT in our DFT code. rev-vdW-DF2 made the structures and vibrations, from starts that learned potentials proposed, and r²SCAN+rVV10, optB88-vdW and RPBE are single points on those structures. optB88-vdW is close kin to rev-vdW-DF2, so their agreement shows little. RPBE has no dispersion, so it binds large fragments too weakly, to the slab and to each other. A star marks what is adsorbed. Energies are electronic, with no zero-point energy unless they say so. PET-MAD ran with D3 dispersion. The slab is Al66Ti18, with its lowest 48 atoms held, in a cell of 1.40 nm² by 30 Å, with a dipole correction. Its k-mesh is 2×2 shifted for structures and 3×3 shifted for energies, which are extrapolated from a Gaussian smearing of 0.2 eV. Each energy had a search for lower electronic states. rev-vdW-DF2's also tested for a magnet, and the other methods have spin only where it found one. In a bond or a structure the slab's atoms are marked (s) and the layer's (l), and z is from the slab's highest atom under the layer alone. Atoms count as bonded within 1.22 times the sum of their covalent radii plus 0.1 Å, and hollows of different stacking aren't told apart. Wavenumbers are with the slab held still, so by the reduced mass the stretch of a bond to one of its atoms is too low, by up to about half where that atom is much the lighter. The layer is held still too, so the stretch of a heavy atom's bond to one of its light atoms can be several times too low. The layer's copies are spectators, and whatever the equation names is added to them. Every structure has that same count, which stay whole on the slab but are arranged anew, and its energy is taken against the layer alone, as its own search arranged it, which needn't be the lowest way. What is added can squeeze the spectators into the rest of a small cell, which can cost more than on a wide face at this coverage. Only a metal atom that is added, bare or in a complex, may bond to spectators, and not if one of its ligands is their like. Any other bond to one counts as another species, and so as another step. Whether such a layer would form, or last at a process's temperature, isn't tested here.", "the_layer_alone_in_rev-vdW-DF2": {"copies_by_their_bonds": {"C to 1 Al": 5}}, "known_errors": ["Against 9 binding energies of H, O and small molecules on Ru, Rh and Ir, derived from measurements, the mean absolute error was 0.33 eV (29% of the mean size) in rev-vdW-DF2, 0.49 (43%) in r²SCAN+rVV10, 0.33 (29%) in optB88-vdW and 0.29 (25%) in RPBE. In rev-vdW-DF2, all of them were too strong. RPBE's error is mostly that of NH₃ and two alkanes, which it binds too weakly or not at all. In rev-vdW-DF2, 7 differences between them of over 0.2 eV (0.61 on average) were 25% off, and 100% had the right sign. So rev-vdW-DF2 missed our pass mark (0.2 eV and 25%, with differences under 50% off and 85% right in sign). Trends between faces are barely tested. No measured case had a halogen, a precursor or a large ligand, or was on Mo or a compound.", "In all 26 whole reactions that were checked against tabulated enthalpies (of metal halides, carbonyls and RuO₄), all four methods put the way from the gaseous precursor to the film too far uphill, by a mean 1.6 to 1.9 eV a molecule (47% to 57% of the mean size). Their spread doesn't show this error, and how it's shared among the steps is unknown.", "That check is of clean faces. Among spectators only two values were checked, water's binding among O on Ru and CO's barrier to burning among O on Rh (with 0.44 of a layer, against the measured 0.5), and the mean absolute error was 0.18 eV (20% of the mean size) in rev-vdW-DF2, 0.33 (37%) in r²SCAN+rVV10, 0.18 (21%) in optB88-vdW and 0.27 (30%) in RPBE. These are too few for a pass.", "A lower arrangement may exist. A fragment that is no step's reactant has seldom had such a start.", "Of 161 random states and tops on covered faces, a search twice as long from another seed found one lower by over 0.1 eV for 29 (18%), by 1.12 eV at most, and only a higher one for 25. It found one for 1 of the 2 that had none.", "In 14 random cases with no spin in the narrower cells, VASP's r²SCAN+rVV10 gave the saddles' heights over their two ends within 0.008 eV of this program's on average (1.0% of their mean size), and 0.04 eV at worst."], "search": "The learned potential PET-MAD relaxed 56 starts, and then 48 changes to the lowest. The starts brought the free molecule down onto the layer or into a hole in it, or took its poses from the clean face, so a lower form may lie behind a barrier. Some were set aside, as two spectators came within bonding distance (8 starts); one of the slab's atoms left its site (6 starts); it broke up (2 starts). Another learned potential relaxed the lowest again. DFT relaxed 6 of the proposed structures.", "reaction": "TiI4(g) → TiI4*", "its_energy_eV": {"covered": {"rev-vdW-DF2": -0.8, "r²SCAN+rVV10": -0.81, "optB88-vdW": -1.06, "RPBE": 0.47, "range": "1.53 eV, 195% of their mean size (0.26 eV without RPBE)", "signs": "differ, but only by RPBE's"}, "clean": {"rev-vdW-DF2": -2.44, "r²SCAN+rVV10": -2.67, "optB88-vdW": -2.42, "RPBE": -1.05}}, "rise_from_the_clean_face_eV": {"rev-vdW-DF2": 1.64, "r²SCAN+rVV10": 1.86, "optB88-vdW": 1.35, "RPBE": 1.52, "range": "0.51 eV, 32% of their mean size (0.51 eV without RPBE)", "signs": "agree"}, "entrance": {"about": "A rough estimate of what it costs to get through the layer. PET-MAD pressed the molecule through the layer onto the slab and lifted it off in several ways, and DFT relaxed only the highest point of the lowest one or two, with the height of its centre held and springs that keep its bonds from stretching far, which can raise it. A point whose layer then moved by over 0.8 Å is passed over, so the easiest way in may be lower. It lay 2.9 Å from the slab. That is no saddle, it includes any rearranging of the layer, and the factor has no entropy. In rev-vdW-DF2 it takes 0.6 eV/Å to hold it there, so it's on a steep slope, and the top lies elsewhere. The layer moved by up to 0.7 Å in that relaxation, so a point further in may lie higher.", "above_the_free_molecule_eV": {"rev-vdW-DF2": 0.96, "r²SCAN+rVV10": 0.95, "optB88-vdW": 0.82, "RPBE": 4.03, "range": "3.21 eV, 190% of their mean size (0.14 eV without RPBE)", "signs": "agree"}, "°C": [200, 300, 400], "log10_Boltzmann_factor": {"rev-vdW-DF2": [-10.3, -8.5, -7.2], "r²SCAN+rVV10": [-10.1, -8.4, -7.1], "optB88-vdW": [-8.7, -7.2, -6.1], "RPBE": [-42.9, -35.4, -30.2], "range": [34.2, 28.2, 24.1], "range_without_RPBE": [1.6, 1.3, 1.1]}}, "in_rev-vdW-DF2": {"bonded": "no bond to the slab", "bonded_on_the_clean_face": "Ti to 4 Al and 1 Ti; I to 1 Al (×4)", "bonds_to_the_slab_Å": "none, and the nearest contact is 3.58 Å", "own_bonds_Å": {"Ti1–I2": 2.55, "Ti1–I3": 2.61, "Ti1–I4": 2.56, "Ti1–I5": 2.56}, "bader_charge_e": -0.14, "bader_charges_e": {"Ti1": 1.53, "I2": -0.4, "I3": -0.46, "I4": -0.4, "I5": -0.4}, "work_function_eV": {"the_layer_alone": 4.36, "with_it": 4.72}, "moment_of_the_cell_μB": 0.14, "wavenumbers_cm-1": "12 15 20 22 25 31 49 51 60 60 63 142 290 309 314", "to_the_nearest_spectators_Å": ["I4–H(l) 3.09", "I3–H(l) 3.32", "I3–H(l) 3.33"], "structure_Å": "Ti1 0.00 0.00 5.74; I2 0.41 2.24 6.90; I3 0.10 0.34 3.16; I4 -2.30 -0.89 6.44; I5 1.76 -1.71 6.47; H(l) -3.28 -0.08 3.62; H(l) -1.91 -2.30 3.27; H(l) 1.34 3.26 2.14"}, "notes": ["TiI4* is bound differently on the clean face (Ti to 4 Al and 1 Ti; I to 1 Al (×4)), so the two faces' values are of unlike states."], "doubts": ["Some of these results are doubtful; see the notes after them."], "notes_on_the_results": {"doubts": ["On PET-MAD 6 of 56 starts of TiI4* broke up, so it may split where it reaches the slab, as most of those starts put it in a ready hole in the layer. Its state is only the lowest that stayed whole.", "TiI4* on the clean face has a moment in r²SCAN+rVV10 that differs from rev-vdW-DF2's by over 2 μB, so that energy may include the slab's own magnetism."]}, "run_times": ["a search for a fragment's layers with the learned potential PET-MAD (214 atoms): 10,254 s on 16 vCPUs (AMD EPYC).", "anneals by molecular dynamics, and relaxations with a learned potential, and not DFT (149 atoms): 94 s on one shared H100.", "relaxations with a learned potential, and not DFT, 2 runs (149 to 154 atoms): 2 s each on one shared H100.", "rev-vdW-DF2 relaxation of a slab in our DFT code, 10 runs (149 to 154 atoms): 114 to 764 s each on 16 vCPUs (AMD EPYC, Intel Xeon).", "rev-vdW-DF2 single point on a slab in our DFT code, with a search for lower electronic states, 5 runs (149 to 154 atoms): 36 to 365 s each on 16 vCPUs (AMD EPYC, Intel Xeon).", "a search for a fragment's poses with the learned potential PET-MAD (89 atoms): 531 s on 16 vCPUs (AMD EPYC).", "a search for a fragment's poses among spectators with the learned potential PET-MAD (154 atoms): 2,066 s on 16 vCPUs (AMD EPYC).", "r²SCAN+rVV10 single point on a slab in our DFT code, with a search for lower electronic states, 3 runs (149 to 154 atoms): 136 to 311 s each on 16 vCPUs (AMD EPYC, Intel Xeon).", "optB88-vdW single point on a slab in our DFT code, with a search for lower electronic states, 3 runs (149 to 154 atoms): 52 to 120 s each on 16 vCPUs (AMD EPYC, Intel Xeon).", "RPBE single point on a slab in our DFT code, with a search for lower electronic states, 3 runs (149 to 154 atoms): 48 to 55 s each on 16 vCPUs (AMD EPYC, Intel Xeon).", "rev-vdW-DF2 single point on a slab in our DFT code, with a search for lower electronic states (154 atoms): 368 s on 32 vCPUs (Intel Xeon).", "rev-vdW-DF2 force constants of an adsorbate by finite differences in our DFT code (154 atoms): 1,384 s on 16 vCPUs (Intel Xeon).", "r²SCAN+rVV10 single point on a slab in our DFT code, with a search for lower electronic states (154 atoms): 1,056 s on 32 vCPUs (AMD EPYC).", "optB88-vdW single point on a slab in our DFT code, with a search for lower electronic states (154 atoms): 355 s on 32 vCPUs (Intel Xeon).", "RPBE single point on a slab in our DFT code, with a search for lower electronic states (154 atoms): 137 s on 32 vCPUs (AMD EPYC).", "rev-vdW-DF2 relaxation with a molecule's height held in our DFT code, with the learned potential PET-MAD choosing the steps, 2 runs (154 atoms): 212 to 507 s each on 16 vCPUs (AMD EPYC, Intel Xeon)."]}